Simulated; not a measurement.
{"formula": "CaMg2Zn10", "space_group": "Fmmm", "property": "plasma frequency and Fermi velocity", "method": {"name": "r²SCAN", "program": "The DFT code and BoltzTraP2 26.3.1", "known_error": "In our tests on 28 metals, its plasma frequencies missed the measured ones by 13% in the median and were mostly too high, most of all in the magnets Fe and FeSn, at 1.7 and 2.6 times the measured."}, "notes": ["BoltzTraP2 interpolated the bands from 2970 irreducible k-points. The sums over the Fermi surface are at 300 K, without spin–orbit coupling. The plasma frequency is Drude's, unscreened. All electrons are taken to have one mean free path λ, which isn't calculated. Correlations that make electrons heavier are left out."], "values": {"plasma_frequency_eV": 5.77, "rms_fermi_velocity_1e5_m_per_s": 8.35, "resistivity_times_mean_free_path_1e-16_ohm_m2": 13.2, "lowest_plasma_frequency_eV": 5.23, "highest_plasma_frequency_eV": 6.42, "resistivity_times_mean_free_path_along_best_axis_1e-16_ohm_m2": 11.9, "resistivity_times_mean_free_path_along_worst_axis_1e-16_ohm_m2": 15.0}, "structure": {"cell": {"a": 5.462, "b": 12.302, "c": 12.887}, "sites": [["Ca", "4a", 0, 0, 0], ["Mg", "8d", 0.25, 0, 0.25], ["Zn", "8e", 0.25, 0.25, 0], ["Zn", "16m", 0, 0.1101, 0.396], ["Zn", "16m", 0, 0.1845, 0.1719]], "relaxed_in": "r²SCAN", "starting_structure": "a calculated one from the Alexandria database"}, "ground_state": {"method": "r²SCAN", "program": "dft", "energy_above_hull_meV_per_atom": 117, "magnetic_order": "none"}, "notes_on_the_results": {"notes": ["The plasma frequency is 6.42 eV along a, 5.58 along b and 5.23 along c, with a root mean square of 5.77. On their own k-mesh, these sums have 0.30 states per eV and atom at the Fermi level.", "The resistivity times λ is 11.9 × 10⁻¹⁶ Ω m² along a, 12.9 along b and 15.0 along c, with a harmonic mean of 13.2."]}, "run_times": {"this_property": ["r²SCAN single point with band energies, 10 runs (13 atoms, 256 k-points): from 7 s (bands at 71 k-points) to 82 s (bands at 1,144 k-points) on 16 vCPUs, summing to 5.2 min.", "BoltzTraP2, band interpolation and Boltzmann transport, 5 runs (13 atoms, 7 bands): from 9 s (71 irreducible k-points) to 54 s (2,970 irreducible k-points) on 4 vCPUs (Intel Xeon), summing to 1.7 min.", "Together these used 90 vCPU-minutes."]}}